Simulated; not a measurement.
{"formula": "TiCrPd6", "space_group": "P4/mmm", "property": "electric field gradients and quadrupole couplings", "method": {"name": "r²SCAN", "program": "our DFT code", "known_error": "In our tests on 74 crystals, none a known magnet or with a U, 83 quadrupole couplings lay typically 10% from the measured ones, but small ones can be far off, and in four salts with nearly degenerate d orbitals Fe's Mössbauer splittings were mostly 1.6 to 3 times too large."}, "notes": ["The gradients are for atoms at rest. Vzz is the tensor's principal value of largest size. A coupling is the size of eQVzz/h, for the isotope's tabulated quadrupole moment Q (Stone, IAEA, INDC(NDS)-0833, 2021). A site's number counts its element's sites in the structure's order.", "The gradients are those of the magnetic state, whose order, uneven filling of the orbitals or slight distortion can give a site a gradient or an asymmetry that the structure's symmetry forbids. Where it makes a site's atoms differ, the largest is given. An NQR line leaves out the hyperfine field of that order, which would split it.", "The remaining notes are on the crystal's structure and ground state.", "r²SCAN puts the magnetic metals Cr, Fe and Co too low in energy beside many of their compounds, so one that has been made can seem unstable, most of all where that element is among its competing phases.", "r²SCAN can give a metal moments that are too large, or that the real one lacks, and can choose the wrong order."], "caution": "Some of these results are doubtful; see the notes after them.", "structure": {"cell": {"a": 3.894, "c": 7.817}, "sites": [["Ti", "1a", 0, 0, 0], ["Cr", "1b", 0, 0, 0.5], ["Pd", "1c", 0.5, 0.5, 0], ["Pd", "1d", 0.5, 0.5, 0.5], ["Pd", "4i", 0, 0.5, 0.2447]], "relaxed_in": "r²SCAN", "starting_structure": "a calculated one from the Alexandria database"}, "values": {"sites": {"Ti": {"Vzz_1e21_V_per_m2": -0.61, "asymmetry": 0.0, "Vzz_axis": "along c", "isotope": "49Ti", "quadrupole_coupling_size_MHz": 3.67, "highest_NQR_line_MHz": 0.787}, "Cr": {"Vzz_1e21_V_per_m2": -1.34, "asymmetry": 0.0, "isotope": "53Cr", "quadrupole_coupling_size_MHz": 4.86, "highest_NQR_line_MHz": 2.43}, "Pd1": {"Vzz_1e21_V_per_m2": -8.66, "asymmetry": 0.0, "isotope": "105Pd", "quadrupole_coupling_size_MHz": 138, "highest_NQR_line_MHz": 41.5}, "Pd2": {"Vzz_1e21_V_per_m2": -4.93, "asymmetry": 0.0, "isotope": "105Pd", "quadrupole_coupling_size_MHz": 78.6, "highest_NQR_line_MHz": 23.6}, "Pd3": {"Vzz_1e21_V_per_m2": -6.04, "asymmetry": 0.05, "isotope": "105Pd", "quadrupole_coupling_size_MHz": 96.5, "highest_NQR_line_MHz": 28.9}}}, "ground_state": {"method": "r²SCAN", "program": "our DFT code", "energy_above_hull_meV_per_atom": 2, "magnetic_order": "antiferromagnetic"}, "notes_on_the_results": {"notes": ["The gradient at Pd1, Pd2 and Pd3 is what is left of large parts that cancel. In our repeats of gradients over 0.3 × 10²¹ V/m² that passed our other checks, our DFT code's and VASP's sizes differed by over a quarter at 3 of 36 sites of Pd and 12 of 55 of Pt.", "At Cr, Pd1, Pd2 and Pd3, a coarser mesh of k-points may change the gradient by up to a quarter, or by 0.04 × 10²¹ V/m² where it is small."]}, "run_times": {"this_property": ["Our DFT code, r²SCAN single point with electric field gradients, 2 runs (16 atoms, spin-polarised): 33 s (392 k-points) and 49 s (800 k-points) on 16 vCPUs (AMD EPYC)."]}}